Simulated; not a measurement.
{"material": "amorphous SiO₂/largely crystalline HfO₂ with an oxide layer of 75% Mg and 25% W", "family": "dipole layers between amorphous silica and largely crystalline hafnia", "design": {"dopant": "Mg", "codopant": "W", "share": 25}, "added_cations_1e14_per_cm2": {"Mg": 5.44, "W": 1.81}, "method": "Learned potentials made this structure. NEP89 quenched the two films, and PET-MAD relaxed them, and then, with every mass set to 25 u, melted the middle of the stack at 5000 K, held it at 3200 K for 4.5 ps, cooled it to 1400 K in 9 ps and then to 100 K, and relaxed it. r²SCAN at 500 eV (PAW, Γ point, dipole correction) then relaxed it for up to 12 steps, towards 0.12 eV/Å. Atoms tagged 0 stayed where the potentials put them, and those tagged 2 moved as one body. The undoped stacks' and crystalline oxides' values were calculated beforehand in the DFT code, with the same PAW files. A threshold shift is the vacuum step of a blank, which is the same stack with a layer of HfO₂, less this stack's.", "check_against_measurements": "This method missed its check: for six elements, differences between mean shifts were 0.32 V off, where 0.25 was allowed and predicting no change gives 0.44. That supports a large change's direction, and not its size. The other quantities are unchecked. No measured shift was compared for W.", "limits": "There is no silicon channel, gate metal or fixed charge, and the layer was put at the interface by hand. The potentials have no explicit long-range electrostatics. PET-MAD's energies favour large dipoles more than r²SCAN's do, so it probably exaggerates differences between layers. The slab's free faces can set its gap. The melt's height is fixed by an assumed volume for each oxide, which the added thickness mostly repeats.", "note": "This is one small glass. Its step scatters from glass to glass by 0.6 to 1.2 V, depending on the layer, so only the mean of many is a prediction. A state's shares are as the DFT code divides it among the atoms, and another division would give other shares.", "zero_of_the_shifts": "The blank only adds HfO₂ to HfO₂, which should shift nothing, yet its vacuum step lies 0.26 ± 0.05 V from that of the stack with no layer, for an unknown cause. So the zero of these shifts is unsure by about that much, and those from the blank were mostly more negative than the measured ones. This layer's mean shift is negative from the blank and positive from the stack with no layer, so the calculation doesn't show which way it moves a threshold.", "threshold_shift_of_all_cells_V": {"mean": -0.252, "standard_error": 0.067, "cells": 127, "mean_from_the_stack_with_no_layer": 0.016}, "r2SCAN": {"vacuum_step_hafnia_less_silica_eV": -1.889, "slab_gap_eV": 3.354, "highest_filled_state_shares": {"O": 0.94, "Si": 0.04, "Hf": 0.0, "Mg": 0.01, "W": 0.0}, "lowest_empty_state_shares": {"O": 0.4, "Si": 0.01, "Hf": 0.05, "Mg": 0.02, "W": 0.53}, "threshold_shift_V": 0.52, "largest_force_left_eV_per_angstrom": 0.095, "dopants": {"Mg": {"effective_coordination_number": 4.04, "oxygen_bond_angstrom": 1.979, "share_of_its_oxygens_on_Si": 0.35, "share_of_its_oxygens_on_Hf": 0.6}, "W": {"effective_coordination_number": 4.72, "oxygen_bond_angstrom": 1.859, "share_of_its_oxygens_on_Si": 0.18, "share_of_its_oxygens_on_Hf": 0.64}}, "Si_O_Si_bridges": 42, "oxygens_on_one_Si": 12, "O_O_bonds": 0}, "structure_from_the_learned_potentials": {"cell_angstrom": [10.5, 10.5, 29.0], "elements": "O O Si O O O O Si Si O O Si O O O Si O O Si Si Si O O Si O O O Si O O Si Si O O O O O Si Si O O O Si Si O O Si O O Si O O O O O O O O O Si O Si Si O O O O Si Si O O Si Hf O O O Hf Hf O O O Hf O Hf O Hf Hf O O Hf Hf O O O O Hf O O O O Hf Hf O Hf Hf O O O O O O O O O Hf Hf Hf Hf O O O O O Hf O O Hf O O O O Hf O O O Hf Hf O O O Hf O O O Mg O O Mg O O Mg O O O O Mg O O W Mg O Mg W O", "tags": "10001011101011000110110111110011001110110101000100010101111001010000100011221212111121222222212221121212211211221112122212211111111212221122122111111111111111111111", "positions_angstrom": [[9.577, 2.6, 11.351], [0.514, 7.755, 8.167], [7.578, 5.099, 6.206], [5.448, 2.96, 7.56], [1.2, 1.509, 12.434], [6.96, 9.418, 5.989], [1.822, 9.588, 13.317], [7.962, 2.665, 11.56], [2.602, 0.566, 9.652], [1.35, 4.02, 5.622], [1.762, 7.276, 14.611], [0.034, 3.964, 6.606], [1.241, 1.478, 9.845], [7.769, 9.565, 10.446], [3.249, 5.728, 5.852], [6.077, 6.374, 8.46], [7.47, 6.648, 5.632], [10.237, 5.942, 10.229], [0.67, 2.324, 11.148], [3.808, 7.034, 6.616], [5.822, 4.656, 10.639], [7.245, 4.002, 10.955], [5.039, 7.69, 5.787], [7.129, 2.184, 18.516], [1.32, 3.797, 10.996], [7.43, 1.544, 10.516], [10.484, 9.162, 15.174], [5.276, 6.827, 12.639], [6.71, 7.757, 7.893], [0.316, 5.029, 7.797], [7.879, 0.421, 9.469], [2.461, 0.465, 12.68], [4.504, 6.445, 7.99], [2.979, 3.756, 7.693], [7.416, 2.59, 13.072], [3.034, 0.129, 11.155], [3.278, 5.048, 14.339], [4.164, 3.02, 8.517], [1.174, 5.4, 10.927], [7.568, 8.654, 15.878], [4.05, 3.232, 5.369], [2.004, 6.007, 9.626], [5.555, 2.891, 5.954], [1.523, 8.888, 14.746], [9.461, 0.794, 8.8], [3.743, 1.508, 8.925], [9.966, 0.881, 7.27], [6.264, 10.291, 12.727], [0.534, 10.145, 6.958], [2.902, 4.169, 6.102], [2.411, 9.718, 8.697], [6.178, 6.081, 9.987], [6.595, 4.036, 5.442], [5.098, 5.238, 11.983], [0.008, 2.388, 6.994], [8.465, 7.255, 18.131], [6.021, 7.909, 11.709], [2.419, 9.458, 15.979], [3.736, 7.22, 12.874], [0.559, 6.25, 8.808], [9.084, 4.483, 6.04], [7.096, 9.126, 11.874], [1.488, 8.949, 7.612], [4.713, 3.798, 9.848], [8.576, 0.774, 6.46], [6.12, 1.372, 5.779], [6.996, 5.216, 7.741], [7.029, 0.372, 6.715], [2.572, 6.311, 13.59], [2.605, 8.134, 6.726], [6.599, 0.377, 8.339], [6.583, 7.89, 6.268], [1.936, 1.856, 18.156], [3.068, 5.625, 19.95], [6.621, 5.582, 23.623], [1.702, 0.334, 21.817], [4.361, 4.08, 19.449], [2.813, 9.081, 22.099], [0.62, 0.338, 17.681], [9.479, 3.833, 21.618], [9.018, 4.372, 17.901], [1.808, 5.7, 18.078], [8.597, 10.351, 17.825], [10.03, 3.84, 19.561], [4.179, 2.084, 23.587], [1.925, 9.038, 18.051], [0.226, 0.331, 23.204], [4.232, 0.335, 21.623], [9.427, 2.084, 23.578], [2.816, 2.084, 22.108], [8.063, 5.582, 22.095], [9.426, 5.587, 23.574], [6.622, 9.077, 23.623], [3.409, 2.148, 19.764], [1.37, 2.082, 23.631], [5.478, 0.329, 23.208], [4.229, 3.831, 21.624], [5.309, 8.689, 14.893], [5.706, 0.718, 15.4], [6.948, 3.83, 21.816], [4.493, 7.331, 19.406], [5.476, 7.329, 23.201], [0.469, 9.156, 19.666], [5.477, 3.83, 23.209], [8.065, 2.081, 22.101], [5.623, 5.676, 19.766], [6.267, 3.576, 18.7], [1.699, 3.832, 21.818], [7.463, 5.443, 16.344], [5.671, 9.024, 19.447], [9.476, 7.331, 21.612], [6.949, 0.331, 21.814], [0.463, 5.676, 19.705], [6.024, 6.301, 13.965], [7.17, 2.348, 15.098], [0.224, 3.832, 23.206], [7.295, 8.87, 18.155], [2.813, 5.584, 22.101], [1.369, 5.585, 23.625], [9.481, 0.336, 21.616], [8.406, 5.542, 20.045], [4.227, 7.33, 21.617], [6.622, 2.078, 23.627], [4.478, 0.184, 19.573], [8.274, 2.125, 19.732], [0.351, 1.918, 19.735], [9.755, 0.246, 19.441], [6.091, 0.975, 18.752], [3.126, 9.028, 19.937], [3.164, 7.367, 17.914], [1.52, 5.943, 12.396], [0.224, 7.332, 23.198], [8.354, 9.06, 19.977], [1.696, 7.332, 21.806], [4.179, 9.08, 23.574], [8.063, 9.081, 22.093], [7.211, 5.53, 18.402], [7.698, 2.205, 17.036], [6.947, 7.331, 21.806], [1.371, 9.079, 23.623], [9.878, 7.38, 19.541], [9.428, 9.083, 23.569], [4.177, 5.585, 23.579], [1.261, 3.735, 18.433], [9.612, 0.078, 16.177], [3.626, 4.581, 17.662], [8.022, 8.735, 13.147], [3.594, 0.6, 15.574], [0.571, 5.134, 16.431], [8.152, 0.491, 14.891], [3.602, 3.762, 15.856], [9.321, 6.177, 14.692], [9.085, 3.41, 15.126], [3.298, 0.19, 18.009], [5.475, 3.376, 15.238], [6.264, 7.038, 15.739], [3.498, 1.051, 13.707], [2.664, 2.18, 16.384], [9.317, 4.946, 15.964], [5.161, 4.516, 13.794], [0.662, 7.436, 17.868], [9.072, 8.05, 14.572], [6.595, 9.864, 14.538], [5.952, 7.177, 17.748]]}, "structure_after_r2SCAN": {"cell_angstrom": [10.5, 10.5, 29.0], "elements": "O O Si O O O O Si Si O O Si O O O Si O O Si Si Si O O Si O O O Si O O Si Si O O O O O Si Si O O O Si Si O O Si O O Si O O O O O O O O O Si O Si Si O O O O Si Si O O Si Hf O O O Hf Hf O O O Hf O Hf O Hf Hf O O Hf Hf O O O O Hf O O O O Hf Hf O Hf Hf O O O O O O O O O Hf Hf Hf Hf O O O O O Hf O O Hf O O O O Hf O O O Hf Hf O O O Hf O O O Mg O O Mg O O Mg O O O O Mg O O W Mg O Mg W O", "tags": "10001011101011000110110111110011001110110101000100010101111001010000100011221212111121222222212221121212211211221112122212211111111212221122122111111111111111111111", "positions_angstrom": [[9.656, 2.596, 11.338], [0.514, 7.755, 8.167], [7.578, 5.099, 6.206], [5.448, 2.96, 7.56], [1.336, 1.547, 12.429], [6.96, 9.418, 5.989], [2.026, 9.616, 13.239], [8.041, 2.702, 11.482], [2.624, 0.559, 9.638], [1.35, 4.02, 5.622], [2.02, 7.325, 14.559], [0.034, 3.964, 6.606], [1.262, 1.457, 9.849], [7.885, 9.557, 10.382], [3.249, 5.728, 5.852], [6.077, 6.374, 8.46], [7.47, 6.648, 5.632], [10.299, 5.949, 10.26], [0.751, 2.335, 11.147], [3.808, 7.034, 6.616], [5.893, 4.64, 10.583], [7.343, 4.001, 10.786], [5.039, 7.69, 5.787], [7.525, 2.328, 18.391], [1.392, 3.811, 10.972], [7.482, 1.528, 10.522], [10.748, 9.238, 15.114], [5.457, 6.819, 12.588], [6.71, 7.757, 7.893], [0.316, 5.029, 7.797], [7.905, 0.425, 9.444], [2.623, 0.518, 12.632], [4.504, 6.445, 7.99], [2.979, 3.756, 7.693], [7.477, 2.741, 12.995], [3.138, 0.148, 11.112], [3.514, 5.086, 14.245], [4.164, 3.02, 8.517], [1.266, 5.415, 10.903], [7.848, 8.76, 15.765], [4.05, 3.232, 5.369], [2.036, 6.01, 9.566], [5.555, 2.891, 5.954], [1.779, 8.935, 14.677], [9.461, 0.794, 8.8], [3.743, 1.508, 8.925], [9.966, 0.881, 7.27], [6.443, 10.336, 12.648], [0.534, 10.145, 6.958], [2.902, 4.169, 6.102], [2.411, 9.718, 8.697], [6.2, 6.095, 9.978], [6.595, 4.036, 5.442], [5.258, 5.217, 11.966], [0.008, 2.388, 6.994], [8.848, 7.394, 17.983], [6.211, 7.905, 11.678], [2.71, 9.538, 15.866], [3.925, 7.25, 12.78], [0.559, 6.25, 8.808], [9.084, 4.483, 6.04], [7.249, 9.138, 11.82], [1.488, 8.949, 7.612], [4.731, 3.805, 9.841], [8.576, 0.774, 6.46], [6.12, 1.372, 5.779], [6.996, 5.216, 7.741], [7.029, 0.372, 6.715], [2.779, 6.338, 13.516], [2.605, 8.134, 6.726], [6.599, 0.377, 8.339], [6.583, 7.89, 6.268], [2.3, 1.99, 18.049], [3.48, 5.772, 19.808], [7.063, 5.738, 23.475], [2.144, 0.49, 21.669], [4.759, 4.226, 19.303], [3.255, 9.237, 21.95], [0.987, 0.475, 17.562], [9.921, 3.988, 21.47], [9.396, 4.501, 17.756], [2.179, 5.844, 17.92], [8.969, 10.48, 17.678], [10.431, 3.994, 19.413], [4.621, 2.24, 23.439], [2.304, 9.173, 17.931], [0.669, 0.486, 23.056], [4.674, 0.491, 21.475], [9.87, 2.24, 23.43], [3.258, 2.24, 21.959], [8.505, 5.737, 21.947], [9.868, 5.742, 23.426], [7.065, 9.233, 23.475], [3.81, 2.289, 19.63], [1.812, 2.238, 23.483], [5.92, 0.484, 23.06], [4.672, 3.987, 21.475], [5.577, 8.764, 14.808], [5.988, 0.81, 15.328], [7.39, 3.985, 21.668], [4.893, 7.466, 19.256], [5.918, 7.485, 23.053], [0.867, 9.3, 19.535], [5.919, 3.986, 23.06], [8.507, 2.237, 21.952], [6.027, 5.811, 19.636], [6.663, 3.715, 18.567], [2.141, 3.988, 21.669], [7.835, 5.571, 16.214], [6.057, 9.172, 19.278], [9.919, 7.486, 21.464], [7.391, 0.486, 21.665], [0.869, 5.832, 19.552], [6.219, 6.318, 13.913], [7.447, 2.445, 15.026], [0.666, 3.988, 23.058], [7.676, 9.001, 18.001], [3.255, 5.739, 21.953], [1.811, 5.74, 23.477], [9.923, 0.491, 21.468], [8.831, 5.695, 19.899], [4.669, 7.485, 21.469], [7.064, 2.234, 23.479], [4.87, 0.332, 19.415], [8.67, 2.276, 19.598], [0.735, 2.061, 19.596], [10.146, 0.379, 19.286], [6.492, 1.123, 18.638], [3.532, 9.187, 19.794], [3.542, 7.505, 17.783], [1.698, 5.968, 12.347], [0.666, 7.487, 23.05], [8.757, 9.204, 19.83], [2.138, 7.488, 21.658], [4.621, 9.236, 23.425], [8.505, 9.236, 21.945], [7.608, 5.668, 18.272], [8.103, 2.32, 16.915], [7.389, 7.487, 21.658], [1.813, 9.234, 23.475], [10.269, 7.526, 19.386], [9.87, 9.238, 23.42], [4.62, 5.74, 23.43], [1.66, 3.885, 18.316], [9.942, 0.251, 16.023], [4.003, 4.719, 17.53], [8.208, 8.8, 13.087], [3.861, 0.71, 15.483], [0.92, 5.236, 16.29], [8.418, 0.593, 14.75], [3.859, 3.868, 15.764], [9.667, 6.268, 14.529], [9.393, 3.511, 14.952], [3.691, 0.338, 17.84], [5.751, 3.45, 15.251], [6.546, 7.118, 15.637], [3.688, 1.116, 13.621], [2.91, 2.299, 16.247], [9.668, 5.038, 15.804], [5.443, 4.492, 13.732], [1.036, 7.585, 17.717], [9.339, 8.14, 14.469], [6.851, 9.949, 14.452], [6.323, 7.29, 17.63]]}, "run_times": ["melt and quench of 2 cells with the learned potential PET-MAD, 64 runs (164 atoms): 1,999 to 5,488 s each on 4 vCPUs (AMD EPYC, Intel Xeon).", "r²SCAN relaxation, 128 runs (164 atoms): 104 to 896 s each on 16 vCPUs (AMD EPYC, Intel Xeon).", "HSE06 single point, 4 runs (164 atoms): 408 to 715 s each on 16 vCPUs (AMD EPYC, Intel Xeon)."]}